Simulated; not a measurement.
{"formula": "AgGa2O2(PO4)", "space_group": "C2/c", "property": "spin–orbit splittings at the band edges", "method": {"name": "r²SCAN with spin–orbit coupling", "program": "dft", "known_error": "In our tests on 11 semiconductors with no atom heavier than tellurium, r²SCAN's split-off energies were typically 5% under the measured ones (in Carrier and Wei, arXiv:cond-mat/0403409), while its gaps are usually too narrow, and its spin splittings have had only one test against measurement (Sakano et al., arXiv:1205.3005)."}, "notes": ["The bands, and so the gap, were made self-consistent with spin–orbit coupling, with no atom moved.", "The crystal has an inversion, which with time reversal keeps every level twofold, so no band's spins are split.", "Coordinates of k are in the reciprocal axes of the conventional cell.", "The remaining notes are on the crystal's structure and ground state.", "r²SCAN puts Cu's and Ag's filled d levels too high, so such a compound's gap is typically 0.8 to 1.5 eV too narrow, and can close."], "values": {"r²SCAN_gap_without_the_coupling_eV": 2.59, "r²SCAN_gap_with_the_coupling_eV": 2.56, "valence_top_at": "near k = (0.79, 0, −0.08)", "conduction_bottom_at": "Γ", "valence_spin_splitting_meV": 0, "valence_spin_splitting_coefficient_α_eV_Å": 0, "conduction_spin_splitting_meV": 0, "conduction_spin_splitting_coefficient_α_eV_Å": 0}, "structure": {"cell": {"a": 8.742, "b": 11.152, "c": 5.715, "beta": 114.52}, "sites": [["Ag", "4e", 0, 0.099, 0.25], ["Ga", "8f", 0.1313, 0.4197, 0.153], ["P", "4e", 0, 0.8052, 0.25], ["O", "8f", 0.0889, 0.2676, 0.9956], ["O", "8f", 0.1264, 0.1104, 0.7052], ["O", "8f", 0.1266, 0.4418, 0.4725]], "relaxed_in": "r²SCAN", "starting_structure": "a calculated one from the Alexandria database"}, "ground_state": {"method": "r²SCAN", "program": "dft", "energy_above_hull_meV_per_atom": 75, "magnetic_order": "none"}, "notes_on_the_results": {"notes": ["Without the coupling, neither edge is a threefold level that lies clear of the other bands, so no split-off energy is given."]}, "run_times": {"this_property": ["r²SCAN+SOC single point with band energies (20 atoms, 36 k-points, with a search for the band edges over many further k-points): 16 s on 16 vCPUs (AMD EPYC)."]}}